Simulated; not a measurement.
{"formula": "Ba3Au4Si4", "space_group": "C2/m", "property": "plasma frequency and Fermi velocity", "method": {"name": "r²SCAN", "program": "The DFT code and BoltzTraP2 26.3.1", "known_error": "In our tests on 28 metals, its plasma frequencies missed the measured ones by 13% in the median and were mostly too high, most of all in the magnets Fe and FeSn, at 1.7 and 2.6 times the measured."}, "notes": ["BoltzTraP2 interpolated the bands from 614 irreducible k-points. The sums over the Fermi surface are at 300 K, without spin–orbit coupling. The plasma frequency is Drude's, unscreened. All electrons are taken to have one mean free path λ, which isn't calculated. Correlations that make electrons heavier are left out."], "values": {"plasma_frequency_eV": 3.15, "rms_fermi_velocity_1e5_m_per_s": 4.26, "resistivity_times_mean_free_path_1e-16_ohm_m2": 22.3, "lowest_plasma_frequency_eV": 2.82, "highest_plasma_frequency_eV": 3.72, "resistivity_times_mean_free_path_along_best_axis_1e-16_ohm_m2": 16.8, "resistivity_times_mean_free_path_along_worst_axis_1e-16_ohm_m2": 27.7}, "structure": {"cell": {"a": 25.471, "b": 4.461, "c": 4.812, "beta": 100.89}, "sites": [["Ba", "2a", 0, 0, 0], ["Ba", "4i", 0.352, 0, 0.8501], ["Au", "4i", 0.098, 0, 0.594], ["Au", "4i", 0.2514, 0, 0.2239], ["Si", "4i", 0.2001, 0, 0.6792], ["Si", "4i", 0.4525, 0, 0.4497]], "relaxed_in": "r²SCAN", "starting_structure": "a calculated one from the Alexandria database"}, "ground_state": {"method": "r²SCAN", "program": "dft", "energy_above_hull_meV_per_atom": 55, "magnetic_order": "none"}, "notes_on_the_results": {"notes": ["The plasma frequency is 3.72 eV along b, 2.83 at 31° from the normal to the bc plane and 2.82 at 31° from c, with a root mean square of 3.15. On their own k-mesh, these sums have 0.51 states per eV and atom at the Fermi level.", "The resistivity times λ is 16.8 × 10⁻¹⁶ Ω m² along b, 25.8 at 4° from c and 27.7 at 4° from the normal to the bc plane, with a harmonic mean of 22.3."]}, "run_times": {"this_property": ["r²SCAN single point with band energies, 5 runs (11 atoms, 160 k-points): from 12 s (bands at 85 k-points) to 33 s (bands at 614 k-points) on 16 vCPUs (AMD EPYC), summing to 2.1 min.", "BoltzTraP2, band interpolation and Boltzmann transport, 3 runs (11 atoms, 7 bands): from 3 s (85 irreducible k-points) to 5 s (614 irreducible k-points) on 4 vCPUs (AMD EPYC), summing to 11 s.", "Together these used 34 vCPU-minutes."]}}